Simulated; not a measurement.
{"step": "WOI4* → WI4* + O*", "face": "tetragonal WSi₂(112)", "about": "Part of a network of reactions for the thermal atomic layer deposition of WSi2 on itself. The slab was cut from the crystal at rev-vdW-DF2's lattice (a = 3.226, c = 7.858 Å), and is 8.4 Å thick, with its lowest 57% of atoms held and Si outermost. In rev-vdW-DF2 it had the lowest surface energy of 19 endings of 9 low-index faces that aren't polar, each in its smallest cell, at chemical potentials midway between those of the film's equilibria with its two neighbouring solids. In rev-vdW-DF2's tests of this slab with Cl, CO and an adatom, a finer k-mesh than the energies' moved an energy of adsorption by up to 0.005 eV (0.3%), a wider cell (where the site was the same) by 0.04 eV (2.4%), and more held layers by 0.09 eV (5.5%), where the percentages are of those energies' mean size. Its outer atoms shift off their symmetric places, in patterns that lie within 0.02 eV a cell of one another. The film is taken to be this form of the crystal, though it may grow in another, or be amorphous.", "method": "Plane-wave PAW DFT in our DFT code. rev-vdW-DF2 made the structures and vibrations, from starts that learned potentials proposed, and r²SCAN+rVV10, optB88-vdW and RPBE are single points on those structures. optB88-vdW is close kin to rev-vdW-DF2, so their agreement shows little, and RPBE has no dispersion, so it binds large fragments too weakly. A star marks what is adsorbed. Each fragment is alone in its cell on a clean face, where a film that grows is crowded and rough. Energies are electronic, with no zero-point energy unless they say so. The slab is W24Si60, with its lowest 48 atoms held, in a cell of 1.24 nm² by 25 Å, with a dipole correction. Its k-mesh is 2×2 shifted for structures and 3×3 for energies, which are extrapolated from a Gaussian smearing of 0.2 eV. Each energy had a search for lower electronic states. rev-vdW-DF2's also tested for a magnet, and the other methods have spin only where it found one. Wavenumbers are with the slab held still, so by the reduced mass the stretch of a bond to one of its atoms is too low, by up to about half where that atom is much the lighter. Reactants and products are each at their lowest found, and apart, from runs that aren't among those timed here. Free molecules and solids were relaxed in rev-vdW-DF2 too, in cells and meshes of their own, and each method has one cutoff for them and the slab. Atoms count as bonded within 1.22 times the sum of their covalent radii plus 0.1 Å, and hollows of different stacking aren't told apart.", "search": "The learned potential PET-MAD began 18 scans and 40 guesses with the bonds half made, and refined the lowest, which it also tried at 24 other places. Another learned potential climbed from 32 copies of the lowest tops. DFT tried 1 of the lowest paths, and a lower one may exist. Moves between sites and conformers are taken to be faster than the step. One calculator jumped between all these structures, which is the likely cause of any warning on its trajectory's energy.", "known_errors": ["Against 15 barriers of small molecules on Ru, Rh, Ir and NiAl, derived from measurements (three are those of functionals that match molecular beams, one of them RPBE), the mean absolute error was 0.41 eV (46% of the mean size) in rev-vdW-DF2, 0.50 (55%) in r²SCAN+rVV10, 0.35 (39%) in optB88-vdW and 0.16 (18%) in RPBE. On average rev-vdW-DF2 put the 7 from the gas 0.56 eV (77%) too low, the 5 splittings on the surface 0.29 eV (31%) too low and the 3 recombinations 0.28 eV (22%) too high. In rev-vdW-DF2, 29 differences between them of over 0.2 eV (0.87 on average) were 58% off, and 86% had the right sign. So rev-vdW-DF2 missed our pass mark (0.2 eV and 25%, with differences under 50% off and 85% right in sign). RPBE met it. Trends between faces are barely tested. No measured case had a halogen, a precursor or a large ligand, or was on Mo or a silicide.", "In all 26 whole reactions that were checked against tabulated enthalpies (of metal halides, carbonyls and RuO₄), all four methods put the way from the gaseous precursor to the film too far uphill, by a mean 1.6 to 1.9 eV a molecule (47% to 57% of the mean size). Their spread doesn't show this error, and how it's shared among the steps is unknown.", "A random 162 steps were searched again on PET-MAD alone, about three times as hard and from another seed. In rev-vdW-DF2 its top was over 0.1 eV lower (about 14% of a typical barrier) in 24, and that much higher in 11. Only 10 of the lower ones were converged saddles that lead to the products, and those were at most 0.5 eV lower.", "As a test of the program alone, VASP made r²SCAN+rVV10 single points on the same structures for 1099 steps of smaller fragments without spin. Its barriers differed from our DFT code's by a mean 0.004 eV (0.6% of their mean size), and by at most 0.03."], "outcome": "On the lowest proposed path DFT couldn't converge this step's saddle, so the barrier is only an estimate, which may be too high or too low. The top is no stationary point: DFT relaxed it with its reacting coordinates held where PET-MAD's path was highest, and with springs on any other bond within the adsorbate that was about to part. Its distances from the slab were held too, as a first relaxation slid away from that point or was otherwise unsound. ", "reaction_energy_eV": {"rev-vdW-DF2": -0.15, "r²SCAN+rVV10": -0.16, "optB88-vdW": -0.16, "RPBE": 0.11, "range": "0.27 eV, 186% of their mean size (0.01 eV without RPBE)", "signs": "differ, but only by RPBE's"}, "in_rev-vdW-DF2": {"apart": {"WOI4*": "W to 2 Si and 1 W; I to 1 Si (×3); O to 1 Si", "WI4*": "W to 3 Si and 1 W; I to 1 Si (×4)", "O*": "O to 2 Si"}, "at_the_top": {"bonds_to_the_slab_Å": {"W1–Si(s)": [2.42, 2.47], "W1–W(s)": [3.11], "I2–Si(s)": [2.85], "I3–Si(s)": [2.72], "I4–Si(s)": [2.78], "I5–Si(s)": [2.64], "O6–Si(s)": [1.7, 1.81], "O6–W(s)": [2.27]}, "own_bonds_Å": {"W1–I2": 2.78, "W1–I3": 3.02, "W1–I4": 2.77, "W1–I5": 2.9}, "bader_charge_e": -2.25, "bader_charges_e": {"W1": 0.64, "I2": -0.34, "I3": -0.36, "I4": -0.28, "I5": -0.35, "O6": -1.56}, "work_function_eV": {"clean": 4.63, "with_it": 4.65}, "d_band_centre_of_the_bonded_atoms_when_clean_eV": -0.31, "moment_of_the_cell_μB": 1.15, "largest_move_of_a_slab_atom_Å": 0.65, "wavenumbers_cm-1": "22 27 30 40 60 66 74 78 87 95 98 108 134 146 163 299 394 543"}}, "notes": ["No barrier was sought between the gas and its adsorbed state."], "doubts": ["Some of these results are doubtful; see the notes after them."], "notes_on_the_results": {"doubts": ["WOI4* moves distant atoms of the slab by up to 0.44 Å, so its energy may include a change of the face itself.", "WI4* moves distant atoms of the slab by up to 0.49 Å, so its energy may include a change of the face itself.", "O* moves distant atoms of the slab by up to 0.49 Å, so its energy may include a change of the face itself.", "The top moves distant atoms of the slab by up to 0.44 Å, so its energy may include a change of the face itself."]}, "run_times": ["a search for a fragment's poses with the learned potential PET-MAD (90 atoms): 1,178 s on 16 vCPUs (Intel Xeon).", "a search for a step's saddles with the learned potential PET-MAD (90 atoms): 2,107 s on 16 vCPUs (AMD EPYC).", "rev-vdW-DF2 search for a saddle and its ends in our DFT code, with the learned potential PET-MAD choosing the steps, 3 runs (90 atoms): 2,277 to 7,854 s each on 16 vCPUs (AMD EPYC, Intel Xeon).", "rev-vdW-DF2 relaxation of a slab in our DFT code (84 atoms): 26 s on 16 vCPUs (AMD EPYC).", "rev-vdW-DF2 single point on a slab in our DFT code, with a search for lower electronic states, 3 runs (84 to 90 atoms): 16 to 241 s each on 16 vCPUs (AMD EPYC).", "r²SCAN+rVV10 single point on a slab in our DFT code, with a search for lower electronic states, 2 runs (84 to 90 atoms): 82 to 1,300 s each on 16 vCPUs (AMD EPYC, Intel Xeon).", "optB88-vdW single point on a slab in our DFT code, with a search for lower electronic states, 2 runs (84 to 90 atoms): 29 to 380 s each on 16 vCPUs (AMD EPYC, Intel Xeon).", "RPBE single point on a slab in our DFT code, with a search for lower electronic states, 2 runs (84 to 90 atoms): 19 to 142 s each on 16 vCPUs (AMD EPYC).", "searches for saddles and their ends with a learned potential, and not DFT (90 atoms): 28 s on one shared H100.", "rev-vdW-DF2 relaxation of a held top in our DFT code, with the learned potential PET-MAD choosing the steps (90 atoms): 293 s on 16 vCPUs (Intel Xeon).", "rev-vdW-DF2 force constants of an adsorbate by finite differences in our DFT code (90 atoms): 961 s on 16 vCPUs (AMD EPYC)."]}